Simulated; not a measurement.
{"material": "amorphous Si₅₈B₄₂ oxide", "nominal_atomic_percent": {"B": 15.05, "O": 64.16, "Si": 20.79}, "how_its_cells_were_made": "The learned potential PET-MAD-S 1.6 cooled 6 melts of about 101 atoms (starting temperature 4400 to 4500 K) at 120 K/ps, with its pressure corrected to DFT's, to 45% of their starting temperature, and then to 300 K in a few ps. VASP, in r²SCAN+rVV10 without spin, then relaxed each glass's atoms and volume at 0 K. Springs kept the hot anions from pairing. So fast a quench leaves more disorder than a real glass has, and the composition may really crystallise or unmix.", "cell": "Number 4 of 6. One cell's values scatter about the glass's.", "atoms_in_the_cell": {"B": 14, "O": 63, "Si": 21}, "structure": {"method": "A learned potential's quench, last relaxed in r²SCAN+rVV10 by our DFT code.", "cubic_cell_side_angstrom": 11.018, "positions_angstrom": {"B": [[2.8, 3.1, 9.99], [6.14, 10.63, 7.08], [8.37, 10.32, 1.1], [0.25, 8.77, 0.42], [5.7, 3.76, 6.05], [4.85, 1.72, 3.27], [9.07, 8.74, 10.54], [2.19, 5.27, 8.85], [4.85, 9.29, 10.1], [9.74, 4.73, 5.05], [10.44, 10.64, 7.12], [8.23, 1.41, 10.85], [1.12, 6.88, 10.32], [6.28, 7.18, 2.88]], "O": [[9.47, 3.39, 4.9], [5.72, 6.03, 3.41], [0.48, 0.34, 6.64], [10.19, 8.41, 4.19], [2.92, 0.28, 0.68], [6.95, 3.77, 5.52], [10.39, 9.07, 10.45], [5.25, 1.51, 0.11], [8.17, 7.79, 5.87], [1.7, 0.16, 3.01], [8.49, 8.06, 9.52], [8.49, 10.23, 4.89], [4.16, 8.56, 11.0], [7.77, 1.54, 4.29], [4.41, 10.52, 9.67], [6.73, 6.94, 7.94], [5.58, 8.07, 2.15], [10.99, 4.11, 0.32], [9.61, 0.13, 8.08], [0.7, 2.4, 2.09], [2.86, 1.45, 6.48], [8.35, 9.02, 0.68], [10.16, 0.7, 3.4], [8.25, 1.87, 9.56], [2.22, 6.23, 9.82], [5.11, 0.17, 6.37], [1.5, 5.47, 7.69], [1.26, 7.23, 3.24], [8.45, 2.1, 6.88], [5.24, 2.75, 6.88], [7.67, 2.11, 0.87], [5.47, 7.27, 5.61], [4.37, 0.53, 2.81], [7.99, 10.69, 2.35], [1.32, 7.98, 0.08], [6.66, 6.47, 10.62], [7.91, 5.23, 1.76], [8.75, 0.18, 0.11], [10.87, 6.39, 10.16], [3.27, 9.24, 2.35], [2.8, 4.06, 9.03], [5.56, 2.59, 2.48], [6.01, 8.83, 9.59], [4.85, 4.77, 5.74], [2.45, 3.33, 0.29], [1.05, 2.02, 4.66], [0.07, 9.12, 1.74], [6.38, 9.32, 6.9], [4.6, 2.07, 4.56], [10.51, 5.16, 6.09], [0.79, 2.97, 7.02], [8.63, 4.84, 10.35], [3.28, 6.08, 4.26], [10.21, 9.38, 6.63], [1.71, 4.79, 2.36], [7.61, 7.41, 3.09], [9.21, 5.6, 4.16], [3.19, 1.86, 9.59], [6.12, 4.05, 0.29], [9.97, 6.84, 2.07], [6.91, 0.32, 7.96], [3.36, 6.69, 1.69], [10.43, 4.27, 8.67]], "Si": [[3.05, 10.82, 2.22], [4.41, 1.59, 6.1], [6.11, 2.57, 0.95], [4.08, 8.12, 1.52], [1.21, 3.69, 1.27], [7.33, 5.14, 0.24], [0.28, 4.45, 7.32], [8.31, 1.09, 8.13], [6.68, 7.8, 6.55], [3.93, 0.78, 10.54], [8.62, 0.29, 3.7], [1.29, 1.68, 6.22], [8.66, 6.22, 2.79], [4.83, 6.04, 4.76], [10.22, 4.9, 10.14], [6.95, 7.54, 9.44], [2.41, 6.16, 2.89], [9.26, 8.9, 5.41], [10.91, 7.93, 2.84], [8.13, 2.66, 5.41], [0.62, 1.33, 3.28]]}}, "density": {"method": "The volume that VASP's r²SCAN+rVV10 gave after the learned potential's quench.", "known_error": "It was 4% from the measured density (root mean square) in 45 oxide glasses and dense films.", "g_per_cm3": 2.17}, "thermal_conductivity": {"method": "Calculated by the harmonic theory of Allen and Feldman, in r²SCAN+rVV10 without spin, by our plane-wave PAW DFT code. That relaxed the cell's atoms again at its volume, to 0.003 eV/Å, and found its force constants by perturbation theory, at 500 eV and Γ. They were interpolated to 4×4×4 wavevectors, with the long-ranged forces of the Born charges. A mode's diffusivity sums its couplings to the others by the heat flux, and we gave that sum's delta function a Gaussian's standard deviation of 1.7 meV, which is four spacings of the lower half of the modes. The modes have Bose–Einstein statistics, and the structure is frozen at every temperature. Anharmonicity, the long free paths of sound waves, any electrons' heat and a film's interfaces are left out.", "known_error": "It usually reads low, and it failed its check on films. For about 55 bulk oxide glasses at room temperature, it gave a median 0.8 of the measured value, and 0.65 to 1.1 for eight in ten. About a quarter of those were measured as diffusivities, which we multiplied by our own heat capacities. For 19 oxide and nitride films the median was 0.8 too, but that range was 0.5 to 1.6, and it predicted the changes between one laboratory's films no better than assuming none. In–Zn and In–Ga–Zn oxides read 0.45 to 0.75, and no oxide of Hf or Zr could be checked. Other temperatures are nearly unchecked, and the cold values can be much lower still, as Si₃N₄'s was at 100 K.", "at_300_k_w_per_m_k": 0.809, "along_x_y_and_z_at_300_k_w_per_m_k": [0.838, 0.828, 0.762], "by_temperature_w_per_m_k": {"100 K": 0.4, "150 K": 0.554, "200 K": 0.664, "250 K": 0.746, "300 K": 0.809, "400 K": 0.901, "500 K": 0.962, "600 K": 1.01}}, "dielectric_response": {"method": "Perturbation theory in r²SCAN+rVV10 by our DFT code, on a shifted 2×2×2 mesh, with the ions' part from the harmonic modes at Γ. One soft mode can dominate that part in a cell.", "known_error": "These weren't themselves checked against measurements. In 356 oxide cells both constants were a median 2% above those of a method in VASP, whose static constant erred by about 25% against measured oxides. That one was 1.6 to 1.8 times too high for five of nine films with much La or Zr, and only 0.4 to 0.6 of the four highest measured constants, those of Nb₂O₅, SrTa₂O₆, LaLuO₃ and a bismuth borate.", "electronic_dielectric_constant": 2.18, "static_dielectric_constant": 3.75, "mean_born_charges_e": {"B": 2.22, "O": -1.59, "Si": 3.28}}, "run_times": ["r²SCAN+rVV10 relaxation, perturbation theory with a field and Allen–Feldman sums in our DFT code (98 atoms): 437 s on 16 vCPUs (AMD EPYC)."]}